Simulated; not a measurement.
{"material": "amorphous SiO₂/largely crystalline HfO₂ with an oxide layer of 75% Sr and 25% In", "family": "dipole layers between amorphous silica and largely crystalline hafnia", "design": {"dopant": "Sr", "codopant": "In", "share": 25}, "added_cations_1e14_per_cm2": {"In": 1.81, "Sr": 5.44}, "method": "Learned potentials made this structure. NEP89 quenched the two films, and PET-MAD relaxed them, and then, with every mass set to 25 u, melted the middle of the stack at 5000 K, held it at 3200 K for 4.5 ps, cooled it to 1400 K in 9 ps and then to 100 K, and relaxed it. r²SCAN at 500 eV (PAW, Γ point, dipole correction) then relaxed it for up to 12 steps, towards 0.12 eV/Å. Atoms tagged 0 stayed where the potentials put them, and those tagged 2 moved as one body. The undoped stacks' and crystalline oxides' values were calculated beforehand in the DFT code, with the same PAW files. A threshold shift is the vacuum step of a blank, which is the same stack with a layer of HfO₂, less this stack's.", "check_against_measurements": "This method missed its check: for six elements, differences between mean shifts were 0.32 V off, where 0.25 was allowed and predicting no change gives 0.44. That supports a large change's direction, and not its size. The other quantities are unchecked. No measured shift was compared for In. Measured with Sr alone, in other stacks: the most negative of five caps of unknown dose (Kirsch et al., Applied Physics Letters, 2008), whose shifts were 0.25 to 0.6 V in size (Sivasubramani et al., VLSI Symposium 2007).", "limits": "There is no silicon channel, gate metal or fixed charge, and the layer was put at the interface by hand. The potentials have no explicit long-range electrostatics. PET-MAD's energies favour large dipoles more than r²SCAN's do, so it probably exaggerates differences between layers. The slab's free faces can set its gap. The melt's height is fixed by an assumed volume for each oxide, which the added thickness mostly repeats.", "note": "This is one small glass. Its step scatters from glass to glass by 0.6 to 1.2 V, depending on the layer, so only the mean of many is a prediction. A state's shares are as the DFT code divides it among the atoms, and another division would give other shares.", "zero_of_the_shifts": "The blank only adds HfO₂ to HfO₂, which should shift nothing, yet its vacuum step lies 0.26 ± 0.05 V from that of the stack with no layer, for an unknown cause. So the zero of these shifts is unsure by about that much, and those from the blank were mostly more negative than the measured ones.", "threshold_shift_of_all_cells_V": {"mean": -1.067, "standard_error": 0.08, "cells": 127, "mean_from_the_stack_with_no_layer": -0.805}, "r2SCAN": {"vacuum_step_hafnia_less_silica_eV": 0.858, "slab_gap_eV": 2.877, "highest_filled_state_shares": {"O": 0.96, "Si": 0.0, "Hf": 0.04, "Sr": 0.0, "In": 0.0}, "lowest_empty_state_shares": {"O": 0.59, "Si": 0.09, "Hf": 0.0, "Sr": 0.03, "In": 0.29}, "threshold_shift_V": -1.865, "largest_force_left_eV_per_angstrom": 0.095, "dopants": {"In": {"effective_coordination_number": 4.24, "oxygen_bond_angstrom": 2.092, "share_of_its_oxygens_on_Si": 1.0, "share_of_its_oxygens_on_Hf": 0.0}, "Sr": {"effective_coordination_number": 6.11, "oxygen_bond_angstrom": 2.598, "share_of_its_oxygens_on_Si": 0.64, "share_of_its_oxygens_on_Hf": 0.58}}, "Si_O_Si_bridges": 38, "oxygens_on_one_Si": 20, "O_O_bonds": 0}, "structure_from_the_learned_potentials": {"cell_angstrom": [10.5, 10.5, 29.0], "elements": "O Si O Si O O O O O O Si O Si O O O O Si O Si O O O Si O O Si O O O O Si Si Si O O Si O Si O O O O O O O Si Si Si O Si O Si Si O Si O O O O Si O Si Si O O O O O O Si O O Hf O O Hf Hf Hf Hf O Hf O O Hf O Hf Hf Hf Hf O Hf O O O Hf O O Hf Hf O O O O O O O O O O O Hf Hf O O O O O Hf O Hf Hf O Hf Hf O O O Hf O O O O O O O Hf O O O O O O O Sr O O Sr O O Sr O O Sr O In O O Sr Sr In", "tags": "01110011101001001010010001100110000011100011000111010000011110111111101121121222211212222111122112211222212212121121222121121112222112111112121111111111111111111", "positions_angstrom": [[3.092, 1.121, 7.509], [10.252, 8.511, 11.567], [5.345, 5.902, 9.694], [7.846, 10.295, 10.604], [2.183, 6.984, 5.717], [3.866, 6.94, 7.758], [1.738, 2.293, 9.409], [10.281, 7.611, 10.222], [6.154, 1.751, 16.285], [9.058, 6.115, 8.426], [2.407, 10.077, 11.151], [5.565, 9.463, 7.35], [1.804, 0.98, 8.474], [0.125, 5.002, 10.018], [3.583, 2.873, 5.694], [0.832, 9.074, 6.356], [8.538, 0.971, 9.715], [8.568, 6.41, 6.916], [2.19, 10.24, 9.473], [7.041, 9.083, 7.912], [3.903, 4.361, 7.991], [9.856, 7.688, 12.867], [1.005, 6.893, 8.029], [4.42, 4.039, 6.477], [9.868, 6.897, 6.027], [5.174, 6.434, 15.174], [7.118, 1.647, 14.958], [9.535, 0.22, 5.348], [8.294, 2.97, 7.977], [3.633, 8.949, 15.422], [6.455, 7.408, 11.733], [8.001, 0.454, 5.88], [0.483, 0.132, 6.082], [3.167, 1.306, 5.903], [6.786, 10.088, 5.143], [8.024, 4.979, 6.293], [2.841, 5.287, 11.462], [7.303, 5.281, 16.106], [5.638, 6.069, 11.306], [7.524, 7.674, 7.158], [7.779, 2.079, 5.702], [0.487, 0.898, 7.529], [7.033, 9.267, 9.514], [6.633, 4.902, 11.858], [7.997, 10.326, 7.41], [5.934, 3.531, 6.684], [3.774, 6.914, 6.113], [7.961, 2.461, 9.46], [1.92, 2.537, 11.023], [3.87, 9.533, 11.408], [7.532, 3.424, 6.626], [1.59, 5.643, 12.29], [3.947, 5.738, 8.865], [5.308, 9.598, 5.753], [4.627, 8.132, 5.402], [0.841, 7.464, 6.505], [4.285, 0.281, 5.336], [6.373, 2.488, 9.835], [6.673, 0.379, 11.531], [1.167, 9.264, 11.76], [2.269, 9.508, 16.16], [4.343, 5.45, 5.649], [10.46, 6.388, 9.197], [6.718, 6.754, 15.609], [8.634, 3.374, 10.642], [9.442, 4.89, 12.564], [0.503, 2.961, 11.641], [2.742, 5.83, 9.906], [4.955, 8.199, 19.996], [1.712, 0.873, 5.271], [9.986, 4.158, 11.261], [4.212, 5.935, 12.06], [3.68, 3.072, 21.851], [6.436, 8.294, 18.489], [2.597, 5.434, 15.915], [8.88, 8.319, 23.805], [1.058, 8.163, 18.563], [10.177, 3.067, 23.433], [2.266, 8.32, 22.333], [4.929, 3.068, 23.435], [6.401, 10.068, 22.043], [6.519, 1.214, 18.217], [7.74, 6.773, 18.283], [8.929, 6.567, 21.848], [9.155, 10.047, 19.657], [8.88, 1.321, 23.805], [10.177, 6.567, 23.433], [10.178, 10.067, 23.434], [7.514, 1.318, 22.33], [1.303, 4.964, 17.517], [2.4, 8.369, 20.153], [3.532, 3.215, 19.737], [5.26, 10.12, 18.426], [8.929, 10.067, 21.848], [3.631, 8.321, 23.809], [8.775, 3.971, 16.583], [1.474, 0.272, 15.701], [3.631, 4.824, 23.809], [2.265, 4.821, 22.334], [3.883, 6.448, 19.711], [2.55, 3.437, 17.953], [0.821, 4.818, 23.856], [3.631, 1.321, 23.808], [8.881, 4.82, 23.806], [1.152, 6.57, 22.044], [2.519, 6.609, 18.166], [8.931, 3.068, 21.847], [6.074, 8.317, 23.853], [10.153, 1.301, 19.745], [6.402, 3.067, 22.045], [7.689, 3.005, 18.072], [4.928, 10.067, 23.434], [3.722, 9.903, 19.681], [7.7, 8.4, 20.212], [6.073, 1.318, 23.856], [10.37, 9.692, 17.98], [1.152, 3.068, 22.046], [1.152, 10.07, 22.045], [7.515, 4.818, 22.33], [7.598, 1.309, 20.118], [2.264, 1.319, 22.334], [8.965, 6.647, 19.74], [10.227, 8.323, 20.08], [7.514, 8.318, 22.33], [3.624, 7.067, 16.34], [2.623, 9.629, 17.859], [7.795, 10.028, 18.088], [3.68, 10.069, 21.85], [4.928, 6.567, 23.434], [6.401, 6.568, 22.043], [3.68, 6.571, 21.849], [8.238, 4.795, 20.235], [1.433, 8.059, 16.257], [0.823, 8.318, 23.857], [7.672, 7.259, 14.396], [2.737, 1.233, 20.099], [8.936, 2.927, 19.707], [0.036, 6.354, 18.451], [10.192, 3.591, 18.172], [0.823, 1.317, 23.857], [4.943, 6.87, 17.844], [6.073, 4.817, 23.855], [4.988, 2.26, 18.791], [6.712, 8.17, 16.415], [5.605, 9.213, 13.447], [10.449, 4.848, 15.986], [2.394, 4.902, 20.259], [4.911, 0.352, 9.664], [6.325, 2.5, 13.809], [3.073, 3.642, 11.294], [1.158, 1.376, 17.85], [8.514, 2.449, 15.373], [4.86, 4.762, 19.491], [0.78, 6.25, 14.28], [2.404, 1.137, 11.659], [6.668, 2.817, 11.906], [9.035, 9.56, 11.347], [7.392, 0.121, 14.561], [5.222, 4.129, 17.054], [8.919, 9.318, 15.88], [8.123, 6.436, 12.615]]}, "structure_after_r2SCAN": {"cell_angstrom": [10.5, 10.5, 29.0], "elements": "O Si O Si O O O O O O Si O Si O O O O Si O Si O O O Si O O Si O O O O Si Si Si O O Si O Si O O O O O O O Si Si Si O Si O Si Si O Si O O O O Si O Si Si O O O O O O Si O O Hf O O Hf Hf Hf Hf O Hf O O Hf O Hf Hf Hf Hf O Hf O O O Hf O O Hf Hf O O O O O O O O O O O Hf Hf O O O O O Hf O Hf Hf O Hf Hf O O O Hf O O O O O O O Hf O O O O O O O Sr O O Sr O O Sr O O Sr O In O O Sr Sr In", "tags": "01110011101001001010010001100110000011100011000111010000011110111111101121121222211212222111122112211222212212121121222121121112222112111112121111111111111111111", "positions_angstrom": [[3.092, 1.121, 7.509], [10.177, 8.474, 11.609], [5.347, 5.872, 9.673], [7.829, 10.308, 10.601], [2.183, 6.984, 5.717], [3.866, 6.94, 7.758], [1.743, 2.296, 9.403], [10.273, 7.592, 10.247], [5.679, 1.501, 16.22], [9.058, 6.115, 8.426], [2.324, 10.05, 11.168], [5.565, 9.463, 7.35], [1.804, 0.98, 8.474], [0.116, 4.986, 10.004], [3.583, 2.873, 5.694], [0.832, 9.074, 6.356], [8.526, 0.97, 9.696], [8.568, 6.41, 6.916], [2.147, 10.233, 9.477], [7.041, 9.083, 7.912], [3.903, 4.361, 7.991], [9.726, 7.65, 12.896], [1.005, 6.893, 8.029], [4.42, 4.039, 6.477], [9.868, 6.897, 6.027], [4.746, 6.268, 15.079], [6.686, 1.413, 14.928], [9.535, 0.22, 5.348], [8.294, 2.97, 7.977], [3.13, 8.677, 15.4], [6.417, 7.346, 11.707], [8.001, 0.454, 5.88], [0.483, 0.132, 6.082], [3.167, 1.306, 5.903], [6.786, 10.088, 5.143], [8.024, 4.979, 6.293], [2.806, 5.296, 11.468], [6.792, 4.989, 16.1], [5.614, 6.006, 11.292], [7.524, 7.674, 7.158], [7.779, 2.079, 5.702], [0.487, 0.898, 7.529], [7.028, 9.263, 9.509], [6.56, 4.803, 11.848], [7.997, 10.326, 7.41], [5.934, 3.531, 6.684], [3.774, 6.914, 6.113], [7.929, 2.46, 9.46], [1.904, 2.534, 11.024], [3.765, 9.456, 11.442], [7.532, 3.424, 6.626], [1.559, 5.679, 12.292], [3.947, 5.738, 8.865], [5.308, 9.598, 5.753], [4.627, 8.132, 5.402], [0.841, 7.464, 6.505], [4.285, 0.281, 5.336], [6.337, 2.482, 9.792], [6.651, 0.435, 11.48], [1.069, 9.274, 11.789], [1.751, 9.2, 16.139], [4.343, 5.45, 5.649], [10.458, 6.386, 9.208], [6.29, 6.483, 15.595], [8.613, 3.365, 10.624], [9.393, 4.87, 12.538], [0.481, 2.957, 11.627], [2.732, 5.82, 9.896], [4.436, 7.914, 19.946], [1.712, 0.873, 5.271], [9.947, 4.138, 11.235], [4.183, 5.942, 12.036], [3.127, 2.786, 21.821], [5.934, 8.04, 18.445], [2.215, 5.12, 15.938], [8.327, 8.033, 23.776], [0.544, 7.864, 18.57], [9.624, 2.782, 23.404], [1.713, 8.034, 22.303], [4.376, 2.782, 23.406], [5.848, 9.782, 22.014], [6.01, 0.944, 18.18], [7.314, 6.577, 18.176], [8.376, 6.281, 21.818], [8.626, 9.763, 19.641], [8.327, 1.035, 23.776], [9.624, 6.281, 23.404], [9.625, 9.781, 23.405], [6.961, 1.032, 22.3], [0.827, 4.678, 17.547], [1.878, 8.092, 20.135], [3.02, 2.916, 19.712], [4.744, 9.855, 18.405], [8.376, 9.781, 21.819], [3.078, 8.035, 23.779], [8.307, 3.725, 16.588], [0.915, -0.064, 15.672], [3.078, 4.539, 23.78], [1.712, 4.535, 22.304], [3.379, 6.154, 19.701], [2.042, 3.119, 17.925], [0.268, 4.532, 23.826], [3.078, 1.035, 23.778], [8.328, 4.534, 23.777], [0.599, 6.284, 22.015], [2.039, 6.344, 18.144], [8.378, 2.782, 21.818], [5.521, 8.031, 23.824], [9.611, 1.014, 19.714], [5.849, 2.782, 22.015], [7.203, 2.718, 18.026], [4.375, 9.781, 23.405], [3.206, 9.612, 19.661], [7.158, 8.115, 20.175], [5.52, 1.032, 23.827], [9.862, 9.396, 17.974], [0.598, 2.782, 22.017], [0.599, 9.784, 22.016], [6.962, 4.532, 22.3], [7.054, 1.038, 20.077], [1.711, 1.034, 22.304], [8.441, 6.369, 19.711], [9.701, 8.041, 20.076], [6.961, 8.033, 22.301], [3.179, 6.791, 16.334], [2.115, 9.319, 17.824], [7.283, 9.76, 18.049], [3.127, 9.784, 21.82], [4.375, 6.282, 23.404], [5.848, 6.282, 22.014], [3.127, 6.285, 21.82], [7.692, 4.523, 20.182], [0.949, 7.735, 16.226], [0.27, 8.033, 23.828], [7.382, 6.957, 14.464], [2.217, 0.943, 20.049], [8.405, 2.651, 19.686], [-0.447, 6.05, 18.487], [9.704, 3.326, 18.172], [0.27, 1.032, 23.828], [4.491, 6.561, 17.811], [5.52, 4.531, 23.826], [4.472, 1.994, 18.719], [6.204, 7.945, 16.338], [5.166, 8.848, 13.708], [9.988, 4.615, 15.993], [1.859, 4.608, 20.198], [4.879, 0.267, 9.762], [5.971, 2.303, 13.746], [3.043, 3.647, 11.304], [0.644, 1.079, 17.838], [8.082, 2.209, 15.36], [4.342, 4.471, 19.471], [0.489, 5.948, 14.295], [2.374, 1.122, 11.646], [6.527, 2.712, 11.909], [8.992, 9.542, 11.341], [6.946, -0.121, 14.539], [4.676, 3.817, 16.996], [8.489, 9.057, 15.883], [8.022, 6.384, 12.648]]}, "run_times": ["melt and quench of 2 cells with the learned potential PET-MAD, 64 runs (161 atoms): 3,834 to 8,552 s each on 4 vCPUs (AMD EPYC).", "r²SCAN relaxation, 128 runs (161 atoms): 103 to 1,333 s each on 16 vCPUs (AMD EPYC, Intel Xeon).", "HSE06 single point, 4 runs (161 atoms): 414 to 574 s each on 16 vCPUs (AMD EPYC)."]}